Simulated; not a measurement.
{"formula": "CoSn2", "space_group": "C2/m", "property": "Bader charges", "method": {"name": "r²SCAN, with Bader's analysis of the density", "program": "our DFT code", "known_error": "In our tests on over 100 crystals, our DFT code's and VASP's mean charges of an element differed by 0.01 e in the median, and by about 0.3 e at most, in perchlorates, where our DFT code's match a calculation with all the electrons."}, "notes": ["Sites are numbered by element in the order of the structure's list, and are given only where an element's atoms differ by 0.05 e or more.", "A Bader charge is not an oxidation state: in a salt it's usually smaller, and in an alloy it also counts how the atoms share the space.", "Our own script averages the atoms' charges, and gives any maximum of the density on a bond between two like atoms of a non-metal or metalloid to those atoms.", "Electrons between the atoms, as in an electride, count as an atom's unless the density has a maximum there.", "The values leave out spin–orbit coupling.", "The remaining notes are on the crystal's structure and ground state.", "r²SCAN puts the magnetic metals Cr, Fe and Co too low in energy beside many of their compounds, so one that has been made can seem unstable, most of all where that element is among its competing phases. r²SCAN puts grey tin, the reference for Sn, about 0.1 eV per atom too far below white tin, the metal (against the real difference in Mehl et al., arXiv:2010.07168). So a metal's formation energy can be about 0.1 eV too high for each Sn atom, as our fit to measured intermetallics also finds, with a wide scatter. That changes its energy above the hull only where elemental Sn is a competing phase.", "r²SCAN can give a metal moments that are too large, or that the real one lacks, and can choose the wrong order."], "caution": "The crystal's structure or ground state is in some doubt; see the notes after the results.", "structure": {"cell": {"a": 9.346, "b": 3.946, "c": 7.422, "beta": 121.78}, "sites": [["Co", "4i", 0.1373, 0, 0.167], ["Sn", "4i", 0.1773, 0, 0.5764], ["Sn", "4i", 0.4054, 0, 0.1147]], "relaxed_in": "r²SCAN", "starting_structure": "a calculated one from the Alexandria database"}, "values": {"mean_charges_e": {"Co": -0.36, "Sn": 0.18}, "charges_of_unlike_sites_e": {"Sn1": 0.11, "Sn2": 0.25}, "mean_basin_volumes_Å3": {"Co": 14.4, "Sn": 21.9}}, "ground_state": {"method": "r²SCAN", "program": "our DFT code", "energy_above_hull_meV_per_atom": 144, "magnetic_order": "ferromagnetic"}, "notes_on_the_results": {"notes": ["The remaining notes are on the crystal's structure and ground state.", "Another structure of this formula, one built by analogy with a form of IrSn₂, in space group Fm-3m, lies 86 meV per atom below the crystal.", "Another structure of this formula, a measured one (COD 1524261) in space group I4/mcm, lies 30 meV per atom below the crystal."]}, "run_times": {"this_property": ["Our DFT code, r²SCAN single point with Bader charges (6 atoms, 1,152 k-points, spin-polarised): 57 s on 16 vCPUs (AMD EPYC)."]}}